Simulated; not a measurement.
{"formula": "C15H15F3N4O2", "space_group": "P-1", "property": "orbital make-up of the electronic states", "method": {"name": "r²SCAN+rVV10, with Löwdin's projections of the states", "program": "our DFT code", "known_error": "In our tests on 61 crystals, our DFT code and VASP agreed within 0.05 eV on a centre and 1 point on a share nine times in ten, but another choice of orbitals often changes a share by 10 to 60% of itself, and typically moves a centre by 0.1 eV, or by 0.3 for an early metal's d and 0.7 for a metal's p."}, "notes": ["Our DFT code projects the states on free atoms' orbitals, made orthogonal by Löwdin's method, and our own script averages over energy, so counts and shares are approximate.", "A shell's centre is the mean energy of the middle 80% of its filled states, over all its element's atoms, and its marks are the means around their 10% and 90% points. Its count includes its share of the bonds, so a formally empty shell has one too.", "Energies are from the valence-band top, and states are counted down to −12 eV. A shell may have gaps between its marks, so its centre is a mean and needn't be a level. Weight in a distant band can pull a mark far out, and the centre too.", "The shares of the highest filled and the lowest empty state are means over any states that are degenerate with them. Those within 0.3 eV can differ, since a flatter band nearby can outweigh that state.", "The rest of the states lies in shells that aren't named, such as most elements' outer s, or in no orbital, as between the atoms.", "The remaining notes are on the crystal's structure and ground state.", "In a crystal of molecules, the gap in r²SCAN+rVV10 was typically 35 to 45% narrower than by G₀W₀ in our tests."], "caution": "Some of these results are doubtful; see the notes after them.", "structure": {"cell": {"a": 8.174, "b": 9.232, "c": 10.57, "alpha": 84.19, "beta": 86.79, "gamma": 66.23}, "sites": [["C", "2i", 0.0228, 0.1372, 0.3916], ["C", "2i", 0.0314, 0.0332, 0.2977], ["C", "2i", 0.0617, 0.0846, 0.8412], ["C", "2i", 0.0871, 0.2689, 0.5356], ["C", "2i", 0.1238, 0.8483, 0.1565], ["C", "2i", 0.1764, 0.5692, 0.8716], ["C", "2i", 0.1635, 0.1525, 0.4501], ["C", "2i", 0.1766, 0.3267, 0.6174], ["C", "2i", 0.1893, 0.1183, 0.9151], ["C", "2i", 0.1826, 0.9223, 0.2431], ["C", "2i", 0.2192, 0.463, 0.7672], ["C", "2i", 0.3583, 0.2922, 0.6189], ["C", "2i", 0.3844, 0.3783, 0.7126], ["C", "2i", 0.3874, 0.262, 0.1699], ["C", "2i", 0.4164, 0.3389, 0.2859], ["H", "2i", 0.1152, 0.5269, 0.9536], ["H", "2i", 0.0395, 0.5238, 0.2721], ["H", "2i", 0.1149, 0.2142, 0.9743], ["H", "2i", 0.269, 0.0151, 0.978], ["H", "2i", 0.1914, 0.5952, 0.423], ["H", "2i", 0.0849, 0.6906, 0.8421], ["H", "2i", 0.206, 0.7564, 0.0972], ["H", "2i", 0.2995, 0.5724, 0.903], ["H", "2i", 0.2449, 0.9049, 0.7321], ["H", "2i", 0.2606, 0.7283, 0.5853], ["H", "2i", 0.3041, 0.0849, 0.4342], ["H", "2i", 0.281, 0.1537, 0.8535], ["H", "2i", 0.3188, 0.8998, 0.2634], ["H", "2i", 0.4579, 0.2177, 0.5557], ["H", "2i", 0.5091, 0.3808, 0.7382], ["O", "2i", 0.293, 0.4665, 0.3097], ["O", "2i", 0.4368, 0.7366, 0.6617], ["N", "2i", 0.0943, 0.4314, 0.7082], ["N", "2i", 0.0917, 0.6792, 0.4726], ["N", "2i", 0.1156, 0.9734, 0.7551], ["N", "2i", 0.1307, 0.7595, 0.5584], ["F", "2i", 0.2148, 0.3182, 0.1388], ["F", "2i", 0.4462, 0.1037, 0.1913], ["F", "2i", 0.522, 0.7076, 0.933]], "relaxed_in": "r²SCAN+rVV10", "starting_structure": "a measured one from the Crystallography Open Database"}, "values": {"filled_shells": {"C 2p": {"electrons_per_atom": 2.6, "centre_eV": -5.6, "lower_mark_eV": -10.1, "upper_mark_eV": -1.3}, "H 1s": {"electrons_per_atom": 0.6, "centre_eV": -6.8, "lower_mark_eV": -10.9, "upper_mark_eV": -4.4}, "O 2p": {"electrons_per_atom": 4.7, "centre_eV": -4.42, "lower_mark_eV": -8.4, "upper_mark_eV": -2.4}, "N 2p": {"electrons_per_atom": 3.5, "centre_eV": -6.86, "lower_mark_eV": -11.0, "upper_mark_eV": -1.8}, "F 2p": {"electrons_per_atom": 5.1, "centre_eV": -7.28, "lower_mark_eV": -10.8, "upper_mark_eV": -5.5}}, "shares_within_0.3_eV_of_the_valence_band_top_percent": {"C 2p": 82, "N 2p": 14, "H 1s": 3, "the rest": 1}, "shares_within_0.3_eV_of_the_conduction_band_bottom_percent": {"C 2p": 56, "N 2p": 36, "H 1s": 2, "O 2p": 1, "the rest": 5}, "shares_of_the_highest_filled_state_percent": {"C 2p": 92, "N 2p": 4, "H 1s": 3, "the rest": 1}, "shares_of_the_lowest_empty_state_percent": {"C 2p": 55, "N 2p": 36, "H 1s": 2, "O 2p": 2, "the rest": 5}}, "ground_state": {"method": "r²SCAN+rVV10", "program": "our DFT code", "energy_above_hull_meV_per_atom": 266, "magnetic_order": "none"}, "notes_on_the_results": {"notes": ["What a shell has below the lowest energy that is counted, as in the 2s bands of N, O and F, is left out, so its count can be short. That limit may run through a band here, so the marks and centres of C 2p, H 1s, N 2p and F 2p may depend on it.", "The remaining notes are on the crystal's structure and ground state.", "Its volume ends 5% smaller than in the measured structure from which it began. The calculation leaves out thermal and zero-point expansion."]}, "run_times": {"this_property": ["Our DFT code, r²SCAN+rVV10 single point with density of states (78 atoms, 36 k-points, 336-point k-mesh for the density of states): 6.7 min on 16 vCPUs (Intel Xeon)."]}}